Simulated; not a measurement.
{"formula": "K3Ac3SnS8", "space_group": "R-3m", "property": "Mössbauer parameters", "of": {"nucleus": "119Sn"}, "method": {"name": "r²SCAN+rVV10", "program": "dft", "known_error": "In our tests its isomer shifts missed 27 measured ones by 0.12 mm/s on average, and its splittings were typically a quarter off, and too large for tin(II)."}, "notes": ["The parameters are for atoms at rest. Velocities are for the γ ray of 23.87 keV. The splitting has the sign of eQVzz, for the excited level's tabulated quadrupole moment Q of −132 mb (Stone, IAEA, INDC(NDS)-0833, 2021).", "The isomer shift is against CaSnO₃ or SnO₂, from the density at the nucleus by a straight line that is fitted to the measured shifts of 27 sites. How well it ranks similar crystals hasn't been tested.", "Spin–orbit coupling is left out, which can move the gradients at and beside Sn. In our tests it moved some heavy elements' by next to nothing, and Bi's in Bi₂Se₃ by over half.", "The remaining notes are on the crystal's structure and ground state.", "The gap in r²SCAN+rVV10 is typically 20 to 30% too narrow, by our tests."], "structure": {"cell": {"a": 8.555, "c": 22.156}, "sites": [["K", "9d", 0.5, 0, 0.5], ["Ac", "9e", 0.5, 0, 0], ["Sn", "3a", 0, 0, 0], ["S", "6c", 0, 0, 0.2603], ["S", "18h", 0.1472, 0.8528, 0.0669]], "relaxed_in": "r²SCAN+rVV10", "starting_structure": "a calculated one from the Alexandria database"}, "values": {"sites": {"Sn": {"isomer_shift_mm_per_s": 1.11, "quadrupole_splitting_mm_per_s": 0.06, "Vzz_1e21_V_per_m2": -0.78, "asymmetry": 0, "Vzz_axis": "along c"}}}, "ground_state": {"method": "r²SCAN+rVV10", "program": "dft", "energy_above_hull_meV_per_atom": 92, "magnetic_order": "none"}, "notes_on_the_results": {"notes": ["By Löwdin's projections, Sn's valence shell holds 1.15 s and 1.90 p electrons, of which the p orbital along the axis of Vzz holds 0.65 electrons, and the two across it 0.63 each on average. These counts move charge from anions to cations, so they compare only between sites with like neighbours, and to about 0.03 electron. In our tests an imbalance of under 0.2 electron followed the gradient poorly. In a few test crystals an s electron was worth about +3.6 mm/s of shift, and a p electron −0.4."]}, "run_times": {"this_property": ["r²SCAN+rVV10 single point with electric field gradients (15 atoms, 108 k-points): 39 s on 4 vCPUs (Intel Xeon).", "r²SCAN+rVV10 single point (15 atoms, 108 k-points): 47 s on 4 vCPUs (Intel Xeon).", "Together these used 5.7 vCPU-minutes."]}}